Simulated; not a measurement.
{"formula": "Ge2VI6", "space_group": "C2/m", "property": "magnetic ground state among collinear orders", "method": {"name": "r²SCAN+U+rVV10 (U = 1 eV on V)", "program": "dft", "known_error": "On oxides and halides with a U in our tests, it told rightly whether a magnet has a net moment or is an antiferromagnet in 158 of 184, missed measured ordered moments by 0.3 μB on average, and gave an order to 10 of 11 that really have none. Its competing phases and elements may have used any of our builds. Put on one zero, their energies agreed within 0.13 meV per atom in nine of ten, but about one magnetic run in fifty ended in another state."}, "notes": ["The moments are spins alone, and a site's is that within a sphere whose radius is about 0.4 of its atom's shortest bond.", "The values with spin–orbit coupling rest on a further run, with no atom moved and the spins started along c. All the others leave it out.", "In our tests on five chlorides and bromides, the gap in r²SCAN with a U was up to 1.5 eV too narrow."], "caution": "Some of these results are doubtful; see the notes after them.", "values": {"magnetic_order": "ferromagnetic", "kind_of_order_is_decided_in_this_method": false, "net_moment_μB_per_formula_unit": 3.0, "magnetisation_T": 0.11, "site_moments_μB": {"V": 2.7}, "with_spin_orbit": {"sizes_of_spin_moments_μB": {"V": 2.7}, "net_spin_moment_μB_per_formula_unit": 3.0}, "without_it_on_the_same_k_points": {"sizes_of_spin_moments_μB": {"V": 2.7}, "net_spin_moment_μB_per_formula_unit": 3.0}, "list_of_orders": [{"order": "spins opposed in none of the V–V pairs at 4.17 Å, all at 8.44 Å and none at 9.37 Å", "energy_meV_per_magnetic_atom": -0.2}, {"order": "spins opposed in none of the V–V pairs at 4.17 Å, all at 8.44 Å and half at 9.37 Å", "energy_meV_per_magnetic_atom": -0.1}, {"order": "spins opposed in none of the V–V pairs at 4.17 Å, none at 8.44 Å and all at 9.37 Å", "energy_meV_per_magnetic_atom": 0.0}, {"order": "spins opposed in none of the V–V pairs at 4.17 Å, half at 8.44 Å and all at 9.37 Å", "energy_meV_per_magnetic_atom": 0.0}, {"order": "parallel spins", "energy_meV_per_magnetic_atom": 0}, {"order": "spins opposed in all of the V–V pairs at 4.17 Å, all at 8.44 Å and half at 9.37 Å", "energy_meV_per_magnetic_atom": 5.4}]}, "structure": {"cell": {"a": 18.279, "b": 4.175, "c": 8.442, "beta": 103.68}, "sites": [["Ge", "4i", 0.333, 0, 0.6659], ["V", "2a", 0, 0, 0], ["I", "4i", 0.1618, 0, 0.0778], ["I", "4i", 0.1638, 0, 0.5859], ["I", "4i", 0.5006, 0, 0.7649]], "relaxed_in": "r²SCAN+U+rVV10 (U = 1 eV on V)", "starting_structure": "a calculated one from the Alexandria database"}, "ground_state": {"method": "r²SCAN+U+rVV10", "program": "dft", "energy_above_hull_meV_per_atom": 5}, "notes_on_the_results": {"notes": ["By their coarse meshes of k-points, the list's energies can be several meV off.", "The magnetic order is undecided, since the lowest states are too close to rank with confidence. One of them has opposed spins and no net moment, and the values are for another.", "No state is clearly lower than this one, of those found from 14 collinear starts. The list's distances and energies, per V, are from rougher runs with fewer k-points, on the structure relaxed from parallel spins. With the full k-points, and relaxed only where that promised a gain, the best other state lies 0.2 meV per V lower. That is so slight that parallel spins are shown by convention. The gap depends on the order: in r²SCAN+U+rVV10 and on the same k-points, another state, with opposed spins and no net moment, has a gap that is 0.18 eV wider. The list leaves out further states, from 0.0 up."]}}